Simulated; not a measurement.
{"formula": "Ti2Se3", "space_group": "P-31c", "property": "band gap", "method": {"name": "HSE06, without phonons or spin–orbit coupling", "program": "dft", "known_error": "In our tests on 44 magnetic insulators of 3d metals, HSE06 missed the measured gap, mostly an edge of absorption, by 0.7 eV on average, and was usually too wide."}, "notes": ["Whether the gap is direct is judged in the zone of the magnetic cell, which is twice as large as the crystal's primitive cell and folds its bands.", "HSE06 can hold up moments and open a false gap in a compound that is really a metal, as many with one d electron or a mixed valence are.", "The remaining notes are on the crystal's structure and ground state.", "Without a U, r²SCAN can turn an insulating sulfide or selenide with moments into a metal, as r²SCAN did GaV₄S₈ in our tests, though most such metals had no gap in HSE06 either.", "r²SCAN can give a metal moments that are too large, or that the real one lacks, and can choose the wrong order."], "caution": "The crystal's structure or ground state is in some doubt; see the notes after the results.", "values": {"band_gap_eV": 0.89, "gap_type": "indirect", "least_direct_gap_eV": 0.93, "sizes_of_the_largest_moments_within_atomic_spheres_μB": {"Ti": 0.8}}, "structure": {"cell": {"a": 6.291, "c": 11.982}, "sites": [["Ti", "2b", 0, 0, 0], ["Ti", "2c", "1/3", "2/3", 0.25], ["Ti", "4f", "1/3", "2/3", 0.0052], ["Se", "12i", 0.004, 0.334, 0.6272]], "relaxed_in": "r²SCAN", "starting_structure": "a calculated one from the Materials Project"}, "ground_state": {"method": "r²SCAN", "program": "dft", "energy_above_hull_meV_per_atom": 2, "band_gap_eV": 0.0, "magnetic_order": "antiferromagnetic"}, "notes_on_the_results": {"notes": ["The structure was relaxed as a metal's, since r²SCAN leaves it no gap.", "The remaining notes are on the crystal's structure and ground state.", "In its magnetic order, a distortion shifts atoms by up to 0.07 Å, which is averaged out in the structure that is given."]}, "run_times": {"this_property": ["HSE06 single point with band energies, 3 runs (40 atoms, 6 k-points, spin-polarised): from 2.5 min (bands at 5 k-points) to 2.8 min (bands at 11 k-points) on 32 vCPUs, summing to 7.9 min.", "PBEsol+U single point, 2 runs (40 atoms, 4 k-points, spin-polarised): 20 to 38 s each on 4 vCPUs.", "PBEsol+U search for the lowest filling of the orbitals (40 atoms, 4 k-points, spin-polarised, light settings): 3.4 min on 16 vCPUs (AMD EPYC).", "Together these used 5.2 vCPU-hours."]}}